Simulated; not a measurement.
{"molecule": "Ca(O2CH)2", "what": "The cross section and rate for the ionisation of bis(formato)calcium by electrons, with its polarisability, in the gas", "formula": "C2H2CaO4", "ligands": {"O2CH": "formato"}, "about": "Each species is calculated as one molecule in vacuum, in its lowest form found. Molecules are chosen to fill series, and some have never been made.", "series": ["The ions of M(O2CH)2, in the gas", "The ions of CaX2, in the gas"], "method": {"structure": "The lowest form found of the neutral, a singlet, from starts that the learned potential OrbMol-v2 proposed. It was relaxed in ωB97X-D3(BJ), in PySCF.", "cross_section": "The binary-encounter-Bethe (BEB) model of Kim and Rudd (Phys. Rev. A 50, 3954), a formula with no fitted constant, on the binding and kinetic energies of Hartree–Fock orbitals from PySCF 2.15.1. Those are in def2-TZVP. The level with the largest share (67%) of the orbital that ωB97X-D3(BJ)'s ion lacks is moved to ωB97M-V's vertical ionisation energy, as is any that lies above that, and the others keep Hartree–Fock's energies, which are often too deep. The rates depend strongly on those levels, so they're rougher than the peak. It's the total over all the ions that a collision gives, but leaves out excitation followed by autoionisation. Orbitals of like energies are listed together. Atoms beyond Ne have that basis uncontracted, and SBKJC core potentials, after Huo and Kim (Chem. Phys. Lett. 319, 576). Ionisation from those cores is left out.", "on_G₀W₀'s_levels": "The same sum, on ωB97X-D3(BJ)'s orbitals in that basis, with their binding energies from PySCF's G₀W₀ (density-fitted, by analytic continuation), and with no level moved. Each estimates a band of the photoelectron spectrum, without spin–orbit coupling, though beyond about 20 eV a real band often breaks up into satellites. Levels that DFT puts deeper than 40 eV only keep DFT's energies, and are marked so. A level's make-up is Löwdin's, in the free atoms' orbitals.", "dipole_and_polarisability": "ωB97M-V without its VV10 term, in PySCF, with all electrons in x2c-TZVPPall and diffuse functions. The polarisability is the electronic part alone, from the dipole in small static fields."}, "checks_against_measurements": ["On 13 measured peak cross sections of main-group molecules (etchants, CO2 and halides of Si, Ga, Ge and Sn), BEB on Hartree–Fock's levels is off by a mean of 1.54 Å² (20.6%), and it misses the limits that were set beforehand (20% in values, 50% in their differences, and 85% of those with the right sign). Its mean signed error is -9.8%, and its largest is 3.71 Å². Its differences between related molecules are 38% off, and 10 of the 11 that are clearly not zero have the right sign. On those 13, BEB on G₀W₀'s levels is off by 22.7%, and misses the limits too. On 7 more (alcohols, oxides of nitrogen and C2H2), which are too few to judge, the two are off by 12.5% and 20.6%, or 16.1% and 19.5% with a rough value for SiMe4.", "The rates, and the cross sections away from the peak, aren't checked.", "On 240 measured photoelectron bands up to 20 eV, of 50 small closed-shell molecules with no metal (matched in order), G₀W₀ is off by a mean of 0.24 eV (1.6%) and at most 1.0 eV, which passes the limit of 3% that was set beforehand. On 58 measured first bands of closed shells, many with heavy atoms, G₀W₀ is off by a mean of 0.15 eV (1.3%) and at most 0.5 eV, which passes the limit of 3% that was set beforehand. Radicals' aren't checked.", "On 16 measured polarisabilities (of hydrides, halides, three metallocenes and OsO4), ωB97M-V is off by a mean of 0.31 Å³ (3.6%), which passes the limit of 6% that was set beforehand, as do its trends. It had no case like this one, so this counts as unchecked."], "vertical_ionisation_energy_eV": {"ωB97M-V": 11.07, "PBE0-D3(BJ)": 10.42, "r²SCAN-D4": 9.87, "B2GP-PLYP-D3(BJ)": 10.86, "CCSD(T)": 11.2}, "Hartree–Fock_orbitals_[binding_eV,kinetic_eV,electrons]": [[12.4, 60.0, 4], [12.7, 56.5, 2, "moved to the ionisation energy"], [13.1, 65.6, 4], [13.2, 53.6, 2], [16.5, 45.8, 4], [17.9, 61.4, 4], [19.0, 54.5, 4], [22.3, 49.4, 4], [35.9, 76.9, 4], [38.9, 68.0, 4], [309.6, 436.2, 4], [559.1, 794.4, 8]], "BEB_cross_section_Å²": {"12 eV": 0.0666, "15 eV": 0.836, "20 eV": 2.68, "30 eV": 6.16, "50 eV": 9.56, "70 eV": 10.8, "100 eV": 11.0, "200 eV": 9.44, "500 eV": 5.88, "1000 eV": 3.65}, "its_peak": {"eV": 92, "Å²": 11.0}, "BEB_rate_coefficient_for_Maxwellian_electrons_m³_per_s": {"kT = 2 eV": {"value": 1.1e-16, "with_the_methods'_highest_and_lowest_ionisation_energies": [1.1e-16, 1.6e-16]}, "kT = 3 eV": {"value": 1.2e-15, "with_the_methods'_highest_and_lowest_ionisation_energies": [1.2e-15, 1.4e-15]}, "kT = 5 eV": {"value": 9.6e-15, "with_the_methods'_highest_and_lowest_ionisation_energies": [9.5e-15, 1.1e-14]}, "kT = 10 eV": {"value": 6e-14, "with_the_methods'_highest_and_lowest_ionisation_energies": [6e-14, 6.3e-14]}}, "on_G₀W₀'s_levels": {"G₀W₀_levels_[binding_eV,kinetic_eV,electrons,make-up]": [[11.5, 63.4, 10, "95% O 2p"], [12.1, 54.7, 2, "72% O 2p"], [15.3, 45.8, 4, "61% O 2p, 37% C 2p"], [16.1, 62.6, 4, "76% O 2p"], [16.9, 57.6, 4, "57% O 2p"], [20.2, 48.0, 4, "24% C 2p, 22% O 2p"], [30.4, 78.2, 4, "68% O 2s, 28% C 2p"], [33.3, 68.4, 4, "56% O 2s, 26% C 2s"], [283.0, 435.5, 4, "99% C 1s", "DFT's"], [522.7, 793.8, 8, "100% O 1s", "DFT's"]], "BEB_cross_section_Å²": {"12 eV": 0.144, "15 eV": 1.27, "20 eV": 3.64, "30 eV": 7.54, "50 eV": 11.3, "70 eV": 12.5, "100 eV": 12.6, "200 eV": 10.7, "500 eV": 6.59, "1000 eV": 4.08}, "its_peak": {"eV": 88, "Å²": 12.7}, "BEB_rate_coefficient_for_Maxwellian_electrons_m³_per_s": {"kT = 2 eV": 1.7e-16, "kT = 3 eV": 1.7e-15, "kT = 5 eV": 1.3e-14, "kT = 10 eV": 7.5e-14}, "agreement": "Its first level, at 11.43 eV, is 3% above ωB97M-V's vertical ionisation energy. Its peak is 15% above that on Hartree–Fock's levels, and its rate at kT = 3 eV is 46% above theirs."}, "in_ωB97M-V": {"dipole_moment_D": 0.01, "mean_polarisability_Å³": 8.33}, "atoms_in_ωB97X-D3(BJ)_Å": "Ca 0.000 0.000 0.000; O 2.006 -0.088 -1.114; C 1.386 -0.364 -2.180; O 0.130 -0.471 -2.243; H 1.972 -0.520 -3.100; O -1.159 1.357 1.446; C -1.392 0.355 2.178; O -0.983 -0.810 1.910; H -1.982 0.504 3.097", "run_times": ["ωB97X-D3(BJ) relaxations of a neutral species, with its vibrations, and its single points in four functionals and with spin–orbit coupling, and its ions at that structure, its Hartree–Fock orbitals and its dipole in small fields, in PySCF (9 atoms): 423 s on 8 vCPUs (AMD EPYC).", "ωB97X-D3(BJ) single points of a neutral and its cation, with the neutral's Hartree–Fock orbitals and G0W0 levels, in PySCF (9 atoms): 71 s on 4 vCPUs (AMD EPYC)."]}